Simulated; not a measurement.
{"formula": "Er3Pt2Ga9", "space_group": "Immm", "property": "orbital make-up of the electronic states", "method": {"name": "r²SCAN, with Löwdin's projections of the states", "program": "our DFT code", "known_error": "In our tests on 61 crystals, our DFT code and VASP agreed within 0.05 eV on a centre and 1 point on a share nine times in ten, but another choice of orbitals often changes a share by 10 to 60% of itself, and typically moves a centre by 0.1 eV, or by 0.3 for an early metal's d and 0.7 for a metal's p."}, "notes": ["Our DFT code projects the states on free atoms' orbitals, made orthogonal by Löwdin's method, and our own script averages over energy, so counts and shares are approximate.", "A shell's centre is the mean energy of the middle 80% of its filled states, over all its element's atoms, and its marks are the means around their 10% and 90% points. Its count includes its share of the bonds, so a formally empty shell has one too.", "Energies are from the Fermi level, and states are counted down to −12 eV, or −17 for Er 5d, Ga 4s and Ga 4p. A shell may have gaps between its marks, so its centre is a mean and needn't be a level. Weight in a distant band can pull a mark far out, and the centre too.", "Densities of states are of both spins, and are converged to about 5%, except beside narrow peaks and in dips. Those at the Fermi level are averaged over about 0.1 eV, so beside a steep edge they take in its tail.", "The rest of the states lies in shells that aren't named, such as most elements' outer s, or in no orbital, as between the atoms. Most metals' empty p shells aren't projected on, so their neighbours' counts and shares take in part of that weight.", "The d shell of Er is wide enough to take in part of the neighbours' states, so its weight in the filled states and at the Fermi level can be too high.", "These states are calculated without spin–orbit coupling, which would split Pt 5d.", "The remaining notes are on the crystal's structure and ground state.", "Er is calculated as trivalent, with its 4f electrons held in the core, so their moment and levels are left out. Its PAW file is pslibrary's, regenerated with an added f projector that was set by agreement with VASP.", "The ground state's values with spin–orbit coupling are our DFT code's without it, plus the changes that VASP finds in r²SCAN, since our DFT code can't add it with our PAW files that hold 4f electrons in the core."], "values": {"filled_shells": {"Er 5d": {"electrons_per_atom": 2.2, "centre_eV": -2.78, "lower_mark_eV": -7.7, "upper_mark_eV": -0.4}, "Pt 5d": {"electrons_per_atom": 8.9, "centre_eV": -4.01, "lower_mark_eV": -5.9, "upper_mark_eV": -2.1}, "Ga 4s": {"electrons_per_atom": 1.0, "centre_eV": -7.16, "lower_mark_eV": -10.3, "upper_mark_eV": -2.3}, "Ga 4p": {"electrons_per_atom": 2.2, "centre_eV": -3.81, "lower_mark_eV": -8.5, "upper_mark_eV": -0.9}}, "states_at_the_fermi_level_per_eV_per_atom": 0.27, "mean_states_per_eV_per_atom_in_ranges_from_the_fermi_level": {"−1.5 to 0 eV": 0.38, "−0.3 to 0 eV": 0.28, "0 to 0.3 eV": 0.25, "0 to 1.5 eV": 0.28}, "shares_at_the_fermi_level_percent": {"Er 5d": 39, "Ga 4p": 38, "Pt 5d": 9, "Ga 4s": 8, "the rest": 6}, "states_at_the_fermi_level_per_eV_per_atom_of_its_element": {"Er 5d": 0.49, "Pt 5d": 0.16, "Ga 4s": 0.035, "Ga 4p": 0.16}}, "structure": {"cell": {"a": 4.155, "b": 9.935, "c": 12.164}, "sites": [["Er", "2a", 0, 0, 0], ["Er", "4i", 0, 0, 0.3233], ["Pt", "4h", 0, 0.226, 0.5], ["Ga", "2d", 0.5, 0, 0.5], ["Ga", "8l", 0, 0.2803, 0.1303], ["Ga", "8l", 0, 0.3757, 0.3318]], "relaxed_in": "r²SCAN", "starting_structure": "a calculated one from the Materials Project"}, "ground_state": {"method": "r²SCAN", "program": "our DFT code", "energy_above_hull_meV_per_atom": 21, "magnetic_order_without_4f_moments": "none"}, "notes_on_the_results": {"notes": ["Within 1.5 eV of the Fermi level the density of states, per eV and atom and averaged over about 0.1 eV, is highest (0.50) at −1.25 eV. Within 1.5 eV of the Fermi level it is lowest (0.24) at +1.00 eV."]}, "run_times": {"this_property": ["Our DFT code, r²SCAN single point with density of states (14 atoms, 9×9×9 k-mesh, 17×17×17 k-mesh for the density of states): 2.2 min on 16 vCPUs (AMD EPYC)."]}}